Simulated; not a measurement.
{"formula": "Cu12Zn3Ga", "space_group": "P4/mmm", "property": "relaxed structure and formation energy", "method": {"name": "r²SCAN", "program": "dft", "known_error": "On alloys and other crystals with few anions or none in our tests, it missed measured formation enthalpies by 0.05 eV per atom and volumes by 1.5% on average. Its competing phases and elements may have used any of our builds. Put on one zero, their energies agreed within 0.13 meV per atom in nine of ten, but about one magnetic run in fifty ended in another state."}, "notes": ["A learned potential took the relaxation's first steps, and DFT finished it. No distortion of lower symmetry was looked for, except any that an order of spins or orbitals brings, so the crystal may be unstable against one.", "The hull is built from a list of measured and predicted phases of these elements, in the same method. Most of those were relaxed by a learned potential and then loosely by DFT, which in a few left the potential's cell as it was.", "In our tests the cohesive energies of 22 transition metals missed by 0.4 eV per atom on average, and a compound carries its elements' errors in proportion.", "The states at the Fermi level are averaged over about 0.1 eV.", "A label such as Cu1 counts that element's sites, in the structure's order.", "The formation energy is relative to fcc Cu, hcp Zn and α-Ga.", "Our list of phases has no other structure of this formula, so none was compared."], "structure": {"cell": {"a": 3.635, "c": 14.487}, "sites": [["Cu", "1a", 0, 0, 0], ["Cu", "1b", 0, 0, 0.5], ["Cu", "2g", 0, 0, 0.249], ["Cu", "4i", 0, 0.5, 0.1244], ["Cu", "4i", 0, 0.5, 0.3741], ["Zn", "1c", 0.5, 0.5, 0], ["Zn", "2h", 0.5, 0.5, 0.2488], ["Ga", "1d", 0.5, 0.5, 0.5]], "relaxed_in": "r²SCAN", "before_relaxation": {"source": "a calculated one from the Alexandria database", "space_group": "P4/mmm", "cell": {"a": 3.652, "c": 14.986}, "sites": [["Cu", "1a", 0, 0, 0], ["Cu", "1b", 0, 0, 0.5], ["Cu", "2g", 0, 0, 0.2497], ["Cu", "4i", 0, 0.5, 0.1249], ["Cu", "4i", 0, 0.5, 0.3747], ["Zn", "1c", 0.5, 0.5, 0], ["Zn", "2h", 0.5, 0.5, 0.2499], ["Ga", "1d", 0.5, 0.5, 0.5]]}}, "values": {"formation_energy_eV_per_atom": -0.08, "energy_above_hull_meV_per_atom": 4, "cohesive_energy_eV_per_atom": 3.45, "band_gap_eV": 0.0, "states_at_fermi_level_per_eV_per_atom": 0.26, "unenhanced_sommerfeld_coefficient_mJ_per_K2_per_mol_of_atoms": 0.61, "density_g_per_cm3": 8.92, "volume_Å3_per_atom": 11.97, "magnetic_order": "none", "dimensions_of_bonding": 3, "is_polar": false, "nearest_neighbours_Å": {"Cu–Cu": 2.56, "Cu–Zn": 2.56, "Cu–Ga": 2.57}, "neighbours": {"Cu1, Cu3 and Cu4": "8 Cu at 2.56 to 2.57 Å and 4 Zn at 2.56 to 2.57 Å [cuboctahedron]", "Cu2": "4 Ga at 2.57 Å and 8 Cu at 2.57 Å [cuboctahedron]", "Cu5": "8 Cu at 2.57 Å, 2 Zn at 2.57 Å and 2 Ga at 2.57 Å [cuboctahedron]", "Zn1 and Zn2": "12 Cu at 2.56 to 2.57 Å [cuboctahedron]", "Ga": "12 Cu at 2.57 Å [cuboctahedron]"}, "shortest_distances_of_other_pairs_Å": {"Zn–Zn": 3.6, "Ga–Ga": 3.64, "Zn–Ga": 3.64}, "lowest_mixture_of_other_formulas": [{"formula": "Cu3Zn", "space_group": "Pm-3m", "share_of_atoms": 0.5, "formation_energy_eV_per_atom": -0.076, "structure_is_by_analogy": true}, {"formula": "Cu6ZnGa", "space_group": "P-6m2", "share_of_atoms": 0.5, "formation_energy_eV_per_atom": -0.092, "structure_is_from": "OQMD"}], "energy_above_that_mixture_meV_per_atom": 4}, "notes_on_the_results": {"notes": ["The relaxed crystal is itself among the listed phases, one from Alexandria.", "No lower state came from starting with parallel spins."]}, "run_times": {"relaxation_and_ground_state": ["The learned potential PET-MAD, first guess at the structure, which DFT may not use (16 atoms): 9 s on 4 vCPUs (AMD EPYC).", "r²SCAN single point, 4 runs (16 atoms): from 16 s (50 k-points, spin-polarised) to 28 s (196 k-points, spin-polarised, light settings) on 4 vCPUs (Intel Xeon), summing to 78 s.", "r²SCAN single point (16 atoms, 1,176 k-points): 58 s on 16 vCPUs (Intel Xeon).", "r²SCAN relaxation (16 atoms, 200 k-points, 5 steps): 23 s on 16 vCPUs (Intel Xeon).", "r²SCAN single point with band energies (16 atoms, 256 k-points, bands at 130 k-points): 20 s on 16 vCPUs (Intel Xeon).", "Together these used 33 vCPU-minutes."]}}